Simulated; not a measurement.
{"step": "SiH3SiH2SiH2* → SiH2SiH2* + SiH3*", "face": "NiSi(010)", "about": "Part of a network of reactions for the thermal atomic layer deposition of NiSi on itself. The slab was cut from the crystal at rev-vdW-DF2's lattice (a = 5.156, b = 3.364, c = 5.600 Å), and is 6.7 Å thick, with its lowest 40% of atoms held and Ni and Si outermost. In rev-vdW-DF2 its surface energy is 16% above that of the lowest face that was tried, (111), at chemical potentials midway between those of the film's equilibria with its two neighbouring solids. In rev-vdW-DF2's tests of this slab with Cl, CO and an adatom, a finer k-mesh than the energies' moved an energy of adsorption by up to 0.01 eV (0.9%), a wider cell (where the site was the same) by 0.05 eV (3.9%), and more held layers by 0.03 eV (2.3%), where the percentages are of those energies' mean size. Large adsorbates in the wide cell also shift the top atoms sideways, by up to 0.5 Å, which those tests don't cover. ", "method": "Plane-wave PAW DFT in our DFT code. rev-vdW-DF2 made the structures and vibrations, from starts that learned potentials proposed, and r²SCAN+rVV10, optB88-vdW and RPBE are single points on those structures. optB88-vdW is close kin to rev-vdW-DF2, so their agreement shows little, and RPBE has no dispersion, so it binds large fragments too weakly. A star marks what is adsorbed. Each fragment is alone in its cell on a clean face, where a film that grows is crowded and rough. Energies are electronic, with no zero-point energy unless they say so. The slab is Ni40Si40, with its lowest 32 atoms held, in a cell of 1.16 nm² by 25 Å, with a dipole correction. Its k-mesh is 2×2 shifted for structures and 3×3 shifted for energies, which are extrapolated from a Gaussian smearing of 0.2 eV. Each energy had a search for lower electronic states. rev-vdW-DF2's also tested for a magnet, and the other methods have spin only where it found one. Wavenumbers are with the slab held still, so by the reduced mass the stretch of a bond to one of its atoms is too low, by up to about half where that atom is much the lighter. Reactants and products are each at their lowest found, and apart, from runs that aren't among those timed here. Atoms count as bonded within 1.22 times the sum of their covalent radii plus 0.1 Å, and hollows of different stacking aren't told apart.", "search": "The learned potential PET-MAD began 18 scans and 40 guesses with the bonds half made, and refined the lowest, which it also tried at 24 other places. Another learned potential climbed from 32 copies of the lowest tops. A second search began from a low pose of SiH3SiH2SiH2* that DFT had relaxed. DFT tried 3 of the lowest paths, and a lower one may exist. Moves between sites and conformers are taken to be faster than the step. One calculator jumped between all these structures, which is the likely cause of any warning on its trajectory's energy.", "known_errors": ["Against 15 barriers of small molecules on Ru, Rh, Ir and NiAl, derived from measurements (three are those of functionals that match molecular beams, one of them RPBE), the mean absolute error was 0.41 eV (46% of the mean size) in rev-vdW-DF2, 0.50 (55%) in r²SCAN+rVV10, 0.35 (39%) in optB88-vdW and 0.16 (18%) in RPBE. On average rev-vdW-DF2 put the 7 from the gas 0.56 eV (77%) too low, the 5 splittings on the surface 0.29 eV (31%) too low and the 3 recombinations 0.28 eV (22%) too high. In rev-vdW-DF2, 29 differences between them of over 0.2 eV (0.87 on average) were 58% off, and 86% had the right sign. So rev-vdW-DF2 missed our pass mark (0.2 eV and 25%, with differences under 50% off and 85% right in sign). RPBE met it. Trends between faces are barely tested. No measured case had a halogen, a precursor or a large ligand, or was on Mo or a silicide.", "A random 162 steps were searched again on PET-MAD alone, about three times as hard and from another seed. In rev-vdW-DF2 its top was over 0.1 eV lower (about 14% of a typical barrier) in 24, and that much higher in 11. Only 10 of the lower ones were converged saddles that lead to the products, and those were at most 0.5 eV lower.", "As a test of the program alone, VASP made r²SCAN+rVV10 single points on the same structures for 1099 steps of smaller fragments without spin. Its barriers differed from our DFT code's by a mean 0.004 eV (0.6% of their mean size), and by at most 0.03."], "outcome": "The top is a saddle that was converged on DFT's forces, with a negative curvature along its mode. DFT relaxations from its two sides gave the structures before and after it. Those could stop at 0.05 eV/Å, so either may be a shelf and no true minimum.", "top_above_the_reactants_eV": {"rev-vdW-DF2": 0.51, "r²SCAN+rVV10": 0.52, "optB88-vdW": 0.51, "RPBE": 0.47, "range": "0.05 eV, 10% of their mean size (0.01 eV without RPBE)"}, "rates": {"about": "By transition-state theory, at kT/h over the highest in free energy of the top and the two sides, with no tunnelling, diffusion or count of equivalent paths. Where two fragments meet, a constant is per site, and is to be multiplied by both coverages. The adsorbate's atoms vibrate harmonically on a rigid slab, with imaginary modes and those under 50 cm⁻¹ raised to that, which understates the entropy of what is loosely bound.", "°C": [200, 300, 400], "forward": {"rev-vdW-DF2_zero_point_change_to_the_top_eV": -0.02, "rev-vdW-DF2_prefactor_over_the_top_at_300_°C_per_s": "4.7e+12", "log10_rate_constant_per_s": {"rev-vdW-DF2": [7.4, 8.4, 9.0], "r²SCAN+rVV10": [7.4, 8.4, 9.0], "optB88-vdW": [7.5, 8.4, 9.1], "RPBE": [7.9, 8.7, 9.4], "range": [0.5, 0.3, 0.4], "range_without_RPBE": [0.1, 0.0, 0.1]}}, "backward": {"rev-vdW-DF2_zero_point_change_to_the_top_eV": 0.0, "rev-vdW-DF2_prefactor_over_the_top_at_300_°C_per_s": "1.6e+12", "log10_rate_constant_per_s": {"rev-vdW-DF2": [3.7, 5.2, 6.2], "r²SCAN+rVV10": [2.5, 4.2, 5.4], "optB88-vdW": [3.5, 5.0, 6.1], "RPBE": [3.1, 4.7, 5.8], "range": [1.2, 1.0, 0.8], "range_without_RPBE": [1.2, 1.0, 0.8]}}}, "in_rev-vdW-DF2": {"apart": {"SiH3SiH2SiH2*": "Si to 1 Si; Si to 2 Ni (×2); H to 1 Ni (×2)", "SiH2SiH2*": "Si to 1 Si; Si to 1 Ni and 1 Si; H to 1 Ni", "SiH3*": "Si to 1 Ni and 1 Si; H to 1 Ni"}, "along_the_path": {"before": {"eV_against_the_top_on_the_structures_mesh": -0.51, "parting_Si4–Si7_Å": 2.78, "bonded": "Si to 1 Si; Si to 2 Ni (×2); H to 1 Ni (×2)"}, "top": {"eV_against_the_top_on_the_structures_mesh": 0.0, "parting_Si4–Si7_Å": 3.3, "bonded": "Si to 1 Si; Si to 2 Ni; H to 1 Ni (×2); Si to 2 Ni and 1 Si"}, "after": {"eV_against_the_top_on_the_structures_mesh": -0.43, "parting_Si4–Si7_Å": 3.82, "bonded": "Si to 1 Si; Si to 2 Ni; H to 1 Ni (×2); Si to 1 Ni and 1 Si"}}, "at_the_top": {"bonds_to_the_slab_Å": {"Si1–Si(s)": [2.38], "Si4–Ni(s)": [2.32, 2.33], "H5–Ni(s)": [1.71], "Si7–Ni(s)": [2.33, 2.63], "Si7–Si(s)": [2.46], "H8–Ni(s)": [1.69]}, "own_bonds_Å": {"Si1–H2": 1.51, "Si1–H3": 1.5, "Si1–Si4": 2.38, "Si4–H5": 1.61, "Si4–H6": 1.5, "Si7–H8": 1.6, "Si7–H9": 1.49, "Si7–H10": 1.5}, "bader_charge_e": 0.15, "bader_charges_e": {"Si1": 1.32, "Si4": 1.23, "Si7": 1.86}, "work_function_eV": {"clean": 5.01, "with_it": 4.76}, "d_band_centre_of_the_bonded_atoms_when_clean_eV": -1.77, "largest_move_of_a_slab_atom_Å": 0.27, "wavenumbers_cm-1": "125i 99 124 164 196 252 264 288 301 384 402 418 500 542 564 581 619 665 692 884 920 1141 1193 1536 1562 2069 2092 2098 2108 2142", "structure_Å": "Si1 0.00 0.00 2.25; H2 -0.12 -1.30 3.01; H3 -0.72 1.05 3.04; Si4 2.35 0.24 1.98; H5 2.93 1.72 1.75; H6 3.18 -0.13 3.17; Si7 2.21 -3.06 2.03; H8 3.52 -3.91 1.69; H9 2.66 -2.21 3.17; H10 1.23 -4.02 2.63; Si(s) -1.01 -0.23 0.10; Ni(s) 2.47 -1.21 0.17; Ni(s) 3.02 1.39 0.08; Si(s) 0.97 -2.88 -0.09; Ni(s) 3.17 -3.81 0.04"}}, "doubts": ["Some of these results are doubtful; see the notes after them."], "notes_on_the_results": {"doubts": ["SiH2SiH2* has a pose 0.36 eV lower in rev-vdW-DF2 that counts as broken, though its Si–Si distance is only 3.10 Å, so its energy depends on where a bond is taken to end.", "SiH3* has a pose 0.10 eV lower in rev-vdW-DF2 that counts as broken, though its Si–H distance is only 2.08 Å, so its energy depends on where a bond is taken to end."]}, "run_times": ["a search for a fragment's poses with the learned potential PET-MAD (90 atoms): 491 s on 16 vCPUs (AMD EPYC).", "a search for a step's saddles with the learned potential PET-MAD, 2 runs (90 atoms): 2,575 to 2,792 s each on 16 vCPUs (AMD EPYC, Intel Xeon).", "rev-vdW-DF2 search for a saddle and its ends in our DFT code, with the learned potential PET-MAD choosing the steps, 2 runs (90 atoms): 331 to 901 s each on 16 vCPUs (AMD EPYC, Intel Xeon).", "rev-vdW-DF2 relaxation of a slab in our DFT code (80 atoms): 40 s on 16 vCPUs (Intel Xeon).", "rev-vdW-DF2 single point on a slab in our DFT code, with a search for lower electronic states, 3 runs (80 to 90 atoms): 38 to 545 s each on 16 vCPUs (AMD EPYC, Intel Xeon).", "r²SCAN+rVV10 single point on a slab in our DFT code, with a search for lower electronic states, 2 runs (80 to 90 atoms): 115 to 477 s each on 16 vCPUs (AMD EPYC, Intel Xeon).", "optB88-vdW single point on a slab in our DFT code, with a search for lower electronic states, 2 runs (80 to 90 atoms): 35 to 46 s each on 16 vCPUs (AMD EPYC).", "RPBE single point on a slab in our DFT code, with a search for lower electronic states, 2 runs (80 to 90 atoms): 28 to 125 s each on 16 vCPUs (AMD EPYC, Intel Xeon).", "searches for saddles and their ends with a learned potential, and not DFT (90 atoms): 19 s on one shared H100.", "rev-vdW-DF2 force constants of an adsorbate by finite differences in our DFT code, 2 runs (90 atoms): 311 to 456 s each on 16 vCPUs (AMD EPYC, Intel Xeon)."]}